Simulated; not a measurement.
{"material": "amorphous Hf₀.₈Ba₀.₂O₁.₈ on 4H-SiC", "family": "amorphous insulators on GaN and silicon carbide", "design": {"channel": "4H-SiC", "host": "Hf", "guest": "Ba", "share": 0.2, "nitrogen": 0}, "what": "one periodic stack of amorphous Hf₀.₈Ba₀.₂O₁.₈ and 4H-SiC(0001), with two interfaces", "formula": "Ba7Hf28C120H24O75Si120", "method": "Quenched from the melt with the learned potential PET-MAD, and partly relaxed in r²SCAN with the channel's inner planes held. The barriers use this stack's line-up, HSE06 edges for the channel, and dielectric-dependent PBE0 edges for the vibrating glass. The channel is two mirrored halves, whose backs are capped with hydrogen and face each other across a gap.", "check_against_measurements": {"summary": "Barriers for holes were compared with 18 photoemission values from three groups, mostly of simple oxides on GaN. A change of insulator within one group's values was 0.63 eV off, against 1.03 eV for predicting no change, but among the metal oxides alone it was hardly better than predicting no change. Barriers for electrons failed the same check (1.6 eV off, no better than no change), and oxynitrides, the interface's own dipole and the other properties are unchecked.", "properties": {"barrier for holes": {"bar": "missed, with an error in a change of 0.63 eV, where 0.5 was allowed and predicting no change gives 1.03", "least_change_taken_as_resolved": "0.65 eV"}}, "failed": {"barrier for electrons": "an error in a change of 1.63 eV, against a bar of 0.50 and 1.60 for predicting no change"}}, "known_limit": "Against 12 measured cases on GaN and SiC, ten of this method's conduction edges were within about 0.8 eV, as often high as low. MgO's was about 3 eV too low, and that of an oxide of Al and Ti 1.5 eV too high. So a change in the barrier for electrons between insulators was no better than predicting none.", "caveats": ["By our own rule, a cell is partly crystallised if its cations' strongest Bragg peak is over half a perfect crystal's. Glassy ones have 0.15 to 0.4 of it, and some lie between.", "The hybrid's gaps of these glasses can miss those of real films by about 2 eV either way. Silica's is 9.9 eV against a measured 8.9 (Afanas'ev and Stesmans, 2000), and MgO's barriers on GaN are 2.3 eV for holes and 0.1 for electrons, against a measured 1.2 and 2.8 (Supardan and colleagues, 2019)."], "against_photoemission": "This very pair wasn't compared. In the check's HfO₂ on 4H-SiC, the insulator's conduction edge over the channel's valence edge is 0.23 eV above one group's measured value, and the barrier for holes is 0.57 eV above one group's measured value. This design may miss by another amount.", "quench_ps": 13.8, "partly_crystallised": false, "strongest_bragg_peak_of_the_cations": 0.312, "barriers_ev": {"electrons": 0.425, "holes": 2.595}, "r2scan_gap_at_one_k_point_ev": 2.827, "largest_force_left_ev_angstrom": 0.115, "structure_from_learned_potential": {"lattice_angstrom": [[9.228, 5.328, 0.0], [-9.228, 5.328, 0.0], [0.0, 0.0, 45.737]], "sites_fractional": [["Si", 0.0014, 0.5034, 0.5984], ["Si", 0.1686, 0.8368, 0.5987], ["Si", 0.0069, 0.0103, 0.5999], ["Si", 0.1618, 0.3363, 0.598], ["Si", 0.332, 0.6666, 0.5968], ["Si", 0.3337, 0.173, 0.5998], ["Si", 0.5053, 0.5, 0.5983], ["Si", 0.6582, 0.8281, 0.6005], ["Si", 0.4993, 0.0045, 0.6007], ["Si", 0.6686, 0.3345, 0.6], ["Si", 0.8354, 0.6698, 0.6], ["Si", 0.8298, 0.1668, 0.6002], ["C", 0.1663, 0.6682, 0.5843], ["C", 0.3341, 0.005, 0.5862], ["C", 0.169, 0.1733, 0.5845], ["C", 0.3357, 0.5002, 0.5854], ["C", 0.498, 0.8366, 0.5857], ["C", 0.5032, 0.3342, 0.5854], ["C", 0.6685, 0.6685, 0.5854], ["C", 0.8304, 0.9987, 0.5875], ["C", 0.6659, 0.168, 0.5859], ["C", 0.8341, 0.5024, 0.586], ["C", 0.0009, 0.8376, 0.5865], ["C", 0.9954, 0.334, 0.585], ["Si", 0.1663, 0.6669, 0.5436], ["Si", 0.3337, 0.0011, 0.5446], ["Si", 0.1671, 0.1677, 0.5439], ["Si", 0.3339, 0.4995, 0.5439], ["Si", 0.5, 0.8346, 0.5443], ["Si", 0.5005, 0.3332, 0.5442], ["Si", 0.6673, 0.6672, 0.5442], ["Si", 0.8325, 0.9995, 0.5451], ["Si", 0.6664, 0.1669, 0.5445], ["Si", 0.8332, 0.5002, 0.5444], ["Si", 0.9999, 0.8341, 0.5447], ["Si", 0.9986, 0.333, 0.544], ["C", 0.1667, 0.5, 0.5305], ["C", 0.3333, 0.8333, 0.5305], ["C", 0.1667, 1.0, 0.5305], ["C", 0.3333, 0.3333, 0.5305], ["C", 0.5, 0.6667, 0.5305], ["C", 0.5, 0.1667, 0.5305], ["C", 0.6667, 0.5, 0.5305], ["C", 0.8333, 0.8333, 0.5305], ["C", 0.6667, 1.0, 0.5305], ["C", 0.8333, 0.3333, 0.5305], ["C", 0.0, 0.6667, 0.5305], ["C", 0.0, 0.1667, 0.5305], ["Si", 0.1667, 0.5, 0.4891], ["Si", 0.3333, 0.8333, 0.4891], ["Si", 0.1667, 1.0, 0.4891], ["Si", 0.3333, 0.3333, 0.4891], ["Si", 0.5, 0.6667, 0.4891], ["Si", 0.5, 0.1667, 0.4891], ["Si", 0.6667, 0.5, 0.4891], ["Si", 0.8333, 0.8333, 0.4891], ["Si", 0.6667, 1.0, 0.4891], ["Si", 0.8333, 0.3333, 0.4891], ["Si", 0.0, 0.6667, 0.4891], ["Si", 0.0, 0.1667, 0.4891], ["C", 0.1667, 0.6667, 0.4753], ["C", 0.3333, 0.0, 0.4753], ["C", 0.1667, 0.1667, 0.4753], ["C", 0.3333, 0.5, 0.4753], ["C", 0.5, 0.8333, 0.4753], ["C", 0.5, 0.3333, 0.4753], ["C", 0.6667, 0.6667, 0.4753], ["C", 0.8333, 0.0, 0.4753], ["C", 0.6667, 0.1667, 0.4753], ["C", 0.8333, 0.5, 0.4753], ["C", 0.0, 0.8333, 0.4753], ["C", 0.0, 0.3333, 0.4753], ["Si", 0.1667, 0.6667, 0.434], ["Si", 0.3333, 0.0, 0.434], ["Si", 0.1667, 0.1667, 0.434], ["Si", 0.3333, 0.5, 0.434], ["Si", 0.5, 0.8333, 0.434], ["Si", 0.5, 0.3333, 0.434], ["Si", 0.6667, 0.6667, 0.434], ["Si", 0.8333, 0.0, 0.434], ["Si", 0.6667, 0.1667, 0.434], ["Si", 0.8333, 0.5, 0.434], ["Si", 0.0, 0.8333, 0.434], ["Si", 0.0, 0.3333, 0.434], ["C", 1.0, 0.5, 0.4204], ["C", 0.1667, 0.8333, 0.4204], ["C", 0.0, 0.0, 0.4204], ["C", 0.1667, 0.3333, 0.4204], ["C", 0.3333, 0.6667, 0.4204], ["C", 0.3333, 0.1667, 0.4204], ["C", 0.5, 0.5, 0.4204], ["C", 0.6667, 0.8333, 0.4204], ["C", 0.5, 1.0, 0.4204], ["C", 0.6667, 0.3333, 0.4204], ["C", 0.8333, 0.6667, 0.4204], ["C", 0.8333, 0.1667, 0.4204], ["Si", 1.0, 0.5, 0.379], ["Si", 0.1667, 0.8333, 0.379], ["Si", 0.0, 0.0, 0.379], ["Si", 0.1667, 0.3333, 0.379], ["Si", 0.3333, 0.6667, 0.379], ["Si", 0.3333, 0.1667, 0.379], ["Si", 0.5, 0.5, 0.379], ["Si", 0.6667, 0.8333, 0.379], ["Si", 0.5, 1.0, 0.379], ["Si", 0.6667, 0.3333, 0.379], ["Si", 0.8333, 0.6667, 0.379], ["Si", 0.8333, 0.1667, 0.379], ["C", 0.1667, 0.6667, 0.3652], ["C", 0.3333, 0.0, 0.3652], ["C", 0.1667, 0.1667, 0.3652], ["C", 0.3333, 0.5, 0.3652], ["C", 0.5, 0.8333, 0.3652], ["C", 0.5, 0.3333, 0.3652], ["C", 0.6667, 0.6667, 0.3652], ["C", 0.8333, 0.0, 0.3652], ["C", 0.6667, 0.1667, 0.3652], ["C", 0.8333, 0.5, 0.3652], ["C", 0.0, 0.8333, 0.3652], ["C", 0.0, 0.3333, 0.3652], ["H", 0.1667, 0.6667, 0.3418], ["H", 0.3333, 0.0, 0.3418], ["H", 0.1667, 0.1667, 0.3418], ["H", 0.3333, 0.5, 0.3418], ["H", 0.5, 0.8333, 0.3418], ["H", 0.5, 0.3333, 0.3418], ["H", 0.6667, 0.6667, 0.3418], ["H", 0.8333, 0.0, 0.3418], ["H", 0.6667, 0.1667, 0.3418], ["H", 0.8333, 0.5, 0.3418], ["H", 0.0, 0.8333, 0.3418], ["H", 0.0, 0.3333, 0.3418], ["Si", 0.0022, 0.4993, 0.9991], ["Si", 0.169, 0.8336, 0.0019], ["Si", 0.0005, 0.9984, 0.0001], ["Si", 0.1654, 0.3308, 0.0005], ["Si", 0.3325, 0.67, 0.9982], ["Si", 0.3269, 0.1604, 0.0027], ["Si", 0.4956, 0.4924, 0.9987], ["Si", 0.6671, 0.8317, 0.999], ["Si", 0.505, 0.9996, 0.0005], ["Si", 0.6599, 0.3298, 0.9985], ["Si", 0.8367, 0.6665, 0.9981], ["Si", 0.8396, 0.1675, 0.0], ["C", 0.1676, 0.6667, 0.0141], ["C", 0.3373, 0.9984, 0.0146], ["C", 0.1629, 0.164, 0.0151], ["C", 0.3332, 0.5015, 0.0121], ["C", 0.5015, 0.8317, 0.0135], ["C", 0.4962, 0.3297, 0.0143], ["C", 0.666, 0.663, 0.0115], ["C", 0.8334, 0.9975, 0.0135], ["C", 0.6703, 0.1677, 0.0127], ["C", 0.8307, 0.4976, 0.0122], ["C", 0.0003, 0.8324, 0.0137], ["C", 0.0009, 0.3328, 0.0141], ["Si", 0.167, 0.6664, 0.055], ["Si", 0.3344, 0.9996, 0.0556], ["Si", 0.1655, 0.1662, 0.0556], ["Si", 0.3334, 0.5007, 0.0543], ["Si", 0.5001, 0.8328, 0.0548], ["Si", 0.4998, 0.3333, 0.0552], ["Si", 0.6665, 0.6658, 0.0541], ["Si", 0.8333, 0.9996, 0.0549], ["Si", 0.6676, 0.1673, 0.0546], ["Si", 0.8326, 0.4996, 0.0541], ["Si", 0.9996, 0.8328, 0.055], ["Si", 0.9999, 0.3332, 0.055], ["C", 0.1667, 0.5, 0.0687], ["C", 0.3333, 0.8333, 0.0687], ["C", 0.1667, 1.0, 0.0687], ["C", 0.3333, 0.3333, 0.0687], ["C", 0.5, 0.6667, 0.0687], ["C", 0.5, 0.1667, 0.0687], ["C", 0.6667, 0.5, 0.0687], ["C", 0.8333, 0.8333, 0.0687], ["C", 0.6667, 1.0, 0.0687], ["C", 0.8333, 0.3333, 0.0687], ["C", 0.0, 0.6667, 0.0687], ["C", 0.0, 0.1667, 0.0687], ["Si", 0.1667, 0.5, 0.1101], ["Si", 0.3333, 0.8333, 0.1101], ["Si", 0.1667, 1.0, 0.1101], ["Si", 0.3333, 0.3333, 0.1101], ["Si", 0.5, 0.6667, 0.1101], ["Si", 0.5, 0.1667, 0.1101], ["Si", 0.6667, 0.5, 0.1101], ["Si", 0.8333, 0.8333, 0.1101], ["Si", 0.6667, 1.0, 0.1101], ["Si", 0.8333, 0.3333, 0.1101], ["Si", 0.0, 0.6667, 0.1101], ["Si", 0.0, 0.1667, 0.1101], ["C", 0.1667, 0.6667, 0.1239], ["C", 0.3333, 0.0, 0.1239], ["C", 0.1667, 0.1667, 0.1239], ["C", 0.3333, 0.5, 0.1239], ["C", 0.5, 0.8333, 0.1239], ["C", 0.5, 0.3333, 0.1239], ["C", 0.6667, 0.6667, 0.1239], ["C", 0.8333, 0.0, 0.1239], ["C", 0.6667, 0.1667, 0.1239], ["C", 0.8333, 0.5, 0.1239], ["C", 0.0, 0.8333, 0.1239], ["C", 0.0, 0.3333, 0.1239], ["Si", 0.1667, 0.6667, 0.1652], ["Si", 0.3333, 0.0, 0.1652], ["Si", 0.1667, 0.1667, 0.1652], ["Si", 0.3333, 0.5, 0.1652], ["Si", 0.5, 0.8333, 0.1652], ["Si", 0.5, 0.3333, 0.1652], ["Si", 0.6667, 0.6667, 0.1652], ["Si", 0.8333, 0.0, 0.1652], ["Si", 0.6667, 0.1667, 0.1652], ["Si", 0.8333, 0.5, 0.1652], ["Si", 0.0, 0.8333, 0.1652], ["Si", 0.0, 0.3333, 0.1652], ["C", 1.0, 0.5, 0.1788], ["C", 0.1667, 0.8333, 0.1788], ["C", 0.0, 0.0, 0.1788], ["C", 0.1667, 0.3333, 0.1788], ["C", 0.3333, 0.6667, 0.1788], ["C", 0.3333, 0.1667, 0.1788], ["C", 0.5, 0.5, 0.1788], ["C", 0.6667, 0.8333, 0.1788], ["C", 0.5, 1.0, 0.1788], ["C", 0.6667, 0.3333, 0.1788], ["C", 0.8333, 0.6667, 0.1788], ["C", 0.8333, 0.1667, 0.1788], ["Si", 1.0, 0.5, 0.2202], ["Si", 0.1667, 0.8333, 0.2202], ["Si", 0.0, 0.0, 0.2202], ["Si", 0.1667, 0.3333, 0.2202], ["Si", 0.3333, 0.6667, 0.2202], ["Si", 0.3333, 0.1667, 0.2202], ["Si", 0.5, 0.5, 0.2202], ["Si", 0.6667, 0.8333, 0.2202], ["Si", 0.5, 1.0, 0.2202], ["Si", 0.6667, 0.3333, 0.2202], ["Si", 0.8333, 0.6667, 0.2202], ["Si", 0.8333, 0.1667, 0.2202], ["C", 0.1667, 0.6667, 0.234], ["C", 0.3333, 0.0, 0.234], ["C", 0.1667, 0.1667, 0.234], ["C", 0.3333, 0.5, 0.234], ["C", 0.5, 0.8333, 0.234], ["C", 0.5, 0.3333, 0.234], ["C", 0.6667, 0.6667, 0.234], ["C", 0.8333, 0.0, 0.234], ["C", 0.6667, 0.1667, 0.234], ["C", 0.8333, 0.5, 0.234], ["C", 0.0, 0.8333, 0.234], ["C", 0.0, 0.3333, 0.234], ["H", 0.1667, 0.6667, 0.2574], ["H", 0.3333, 0.0, 0.2574], ["H", 0.1667, 0.1667, 0.2574], ["H", 0.3333, 0.5, 0.2574], ["H", 0.5, 0.8333, 0.2574], ["H", 0.5, 0.3333, 0.2574], ["H", 0.6667, 0.6667, 0.2574], ["H", 0.8333, 0.0, 0.2574], ["H", 0.6667, 0.1667, 0.2574], ["H", 0.8333, 0.5, 0.2574], ["H", 0.0, 0.8333, 0.2574], ["H", 0.0, 0.3333, 0.2574], ["O", 0.6251, 0.2056, 0.7514], ["O", 0.3356, 0.6974, 0.9626], ["O", 0.0655, 0.5183, 0.691], ["Hf", 0.6858, 0.5052, 0.6634], ["O", 0.3671, 0.5835, 0.8759], ["O", 0.8284, 0.6569, 0.6362], ["O", 0.1297, 0.7828, 0.6921], ["O", 0.1774, 0.8476, 0.9658], ["O", 0.3354, 0.4277, 0.6806], ["O", 0.4886, 0.245, 0.8018], ["Hf", 0.8556, 0.1913, 0.8739], ["Hf", 0.5826, 0.1301, 0.6735], ["O", 0.141, 0.0673, 0.689], ["O", 0.0251, 0.2255, 0.6868], ["Hf", 0.9455, 0.4336, 0.791], ["O", 0.3941, 0.6087, 0.7866], ["Ba", 0.5813, 0.5425, 0.8062], ["Hf", 0.1807, 0.6837, 0.6603], ["O", 0.334, 0.194, 0.6351], ["O", 0.8985, 0.4569, 0.7492], ["O", 0.9195, 0.0693, 0.8503], ["O", 0.5518, 0.7338, 0.7321], ["Hf", 0.9637, 0.9099, 0.7693], ["O", 0.8488, 0.1562, 0.9636], ["Hf", 0.9551, 0.3329, 0.6653], ["Hf", 0.014, 0.1834, 0.8119], ["O", 0.5743, 0.3545, 0.9044], ["O", 0.8731, 0.7336, 0.9025], ["O", 0.8769, 0.0261, 0.784], ["Hf", 0.333, 0.8499, 0.9367], ["O", 0.0119, 0.501, 0.9647], ["O", 0.8294, 0.0083, 0.9064], ["Hf", 0.4265, 0.0956, 0.7706], ["O", 0.0455, 0.3529, 0.8483], ["O", 0.484, 0.4665, 0.9628], ["Hf", 0.2136, 0.9781, 0.7135], ["O", 0.7841, 0.2834, 0.6917], ["O", 0.0821, 0.9173, 0.8517], ["O", 0.8772, 0.9022, 0.7296], ["Hf", 0.4383, 0.2808, 0.9391], ["O", 0.1754, 0.8264, 0.6339], ["Ba", 0.1107, 0.683, 0.8569], ["O", 0.7815, 0.4487, 0.8111], ["Hf", 0.5534, 0.1679, 0.8899], ["O", 0.0623, 0.334, 0.7798], ["Hf", 0.688, 0.3774, 0.7265], ["O", 0.8179, 0.2224, 0.8097], ["Hf", 0.2569, 0.0773, 0.8306], ["O", 0.0816, 0.829, 0.7456], ["O", 0.3222, 0.6516, 0.6328], ["Hf", 0.0507, 0.6371, 0.7255], ["O", 0.7272, 0.1821, 0.9121], ["O", 0.0039, 0.9951, 0.9634], ["Ba", 0.8446, 0.935, 0.6715], ["O", 0.8247, 0.174, 0.6363], ["O", 0.6703, 0.8407, 0.9627], ["Hf", 0.219, 0.3753, 0.8745], ["O", 0.6253, 0.7984, 0.6356], ["O", 0.7938, 0.7179, 0.7733], ["O", 0.2409, 0.6774, 0.7419], ["O", 0.8551, 0.684, 0.9618], ["O", 0.6883, 0.7811, 0.8627], ["Hf", 0.07, 0.1762, 0.9331], ["Ba", 0.2968, 0.4406, 0.7402], ["Hf", 0.0219, 0.8364, 0.9354], ["O", 0.2415, 0.2606, 0.8423], ["O", 0.6726, 0.3399, 0.6364], ["O", 0.4084, 0.0096, 0.7013], ["O", 0.6303, 0.3184, 0.963], ["O", 0.1234, 0.0771, 0.7979], ["O", 0.1568, 0.3117, 0.9653], ["O", 0.5887, 0.4756, 0.7445], ["Hf", 0.6595, 0.2495, 0.8264], ["O", 0.4568, 0.919, 0.7619], ["Ba", 0.5987, 0.6419, 0.9202], ["O", 0.2965, 0.9522, 0.8023], ["Ba", 0.8548, 0.4607, 0.9257], ["O", 0.3629, 0.7191, 0.6848], ["O", 0.5156, 0.9946, 0.964], ["Hf", 0.5237, 0.8175, 0.8654], ["O", 0.034, 0.0432, 0.6345], ["O", 0.7604, 0.3199, 0.865], ["O", 0.0148, 0.5119, 0.635], ["O", 0.2762, 0.2958, 0.9126], ["Ba", 0.833, 0.1385, 0.7387], ["Hf", 0.6915, 0.0113, 0.9377], ["O", 0.5668, 0.3154, 0.6894], ["O", 0.3878, 0.7871, 0.8334], ["Hf", 0.3255, 0.7432, 0.7902], ["Hf", 0.4606, 0.6236, 0.6623], ["O", 0.6372, 0.6487, 0.6849], ["O", 0.5066, 0.0198, 0.6364], ["O", 0.3044, 0.1434, 0.9676], ["O", 0.8184, 0.5805, 0.7055], ["O", 0.0705, 0.0086, 0.9091], ["O", 0.1416, 0.3406, 0.6337], ["O", 0.4521, 0.1452, 0.8524], ["O", 0.2989, 0.1283, 0.7453], ["O", 0.6348, 0.041, 0.8608], ["Hf", 0.9117, 0.9057, 0.8761], ["Hf", 0.4583, 0.8469, 0.72], ["O", 0.4011, 0.0692, 0.9198], ["O", 0.1503, 0.7677, 0.913], ["O", 0.5219, 0.5026, 0.6348], ["O", 0.6335, 0.9928, 0.6963], ["Hf", 0.7083, 0.6867, 0.7304], ["Hf", 0.2036, 0.2306, 0.6615], ["O", 0.5008, 0.8614, 0.9095], ["O", 0.1116, 0.6223, 0.8015], ["O", 0.0329, 0.2948, 0.9026]]}, "structure_after_r2scan": {"lattice_angstrom": [[9.228, 5.328, 0.0], [-9.228, 5.328, 0.0], [0.0, 0.0, 45.737]], "sites_fractional": [["Si", 0.0014, 0.5032, 0.5983], ["Si", 0.1684, 0.8363, 0.5988], ["Si", 0.007, 0.0095, 0.6], ["Si", 0.1616, 0.3356, 0.598], ["Si", 0.3319, 0.6663, 0.5968], ["Si", 0.3335, 0.1722, 0.5997], ["Si", 0.5044, 0.4995, 0.5981], ["Si", 0.6581, 0.8275, 0.6003], ["Si", 0.4993, 0.0038, 0.6005], ["Si", 0.668, 0.3338, 0.5997], ["Si", 0.8348, 0.6686, 0.5999], ["Si", 0.8293, 0.1667, 0.6002], ["C", 0.1664, 0.6681, 0.5844], ["C", 0.3339, 0.0043, 0.5862], ["C", 0.1687, 0.1726, 0.5846], ["C", 0.335, 0.4997, 0.5855], ["C", 0.4981, 0.8361, 0.5857], ["C", 0.5025, 0.3338, 0.5854], ["C", 0.6681, 0.6679, 0.5854], ["C", 0.8306, 0.9987, 0.5878], ["C", 0.6657, 0.1674, 0.5859], ["C", 0.834, 0.5019, 0.5859], ["C", 0.0006, 0.837, 0.5866], ["C", 0.9954, 0.3337, 0.5851], ["Si", 0.1664, 0.6668, 0.5436], ["Si", 0.3336, 0.001, 0.5446], ["Si", 0.1672, 0.1676, 0.5439], ["Si", 0.3338, 0.4993, 0.5439], ["Si", 0.4999, 0.8344, 0.5443], ["Si", 0.5004, 0.3331, 0.5441], ["Si", 0.6673, 0.6671, 0.5442], ["Si", 0.8325, 0.9993, 0.5451], ["Si", 0.6664, 0.1667, 0.5445], ["Si", 0.8333, 0.5001, 0.5443], ["Si", 0.9998, 0.834, 0.5447], ["Si", 0.9985, 0.3329, 0.544], ["C", 0.1667, 0.5, 0.5305], ["C", 0.3333, 0.8333, 0.5305], ["C", 0.1667, 1.0, 0.5305], ["C", 0.3333, 0.3333, 0.5305], ["C", 0.5, 0.6667, 0.5305], ["C", 0.5, 0.1667, 0.5305], ["C", 0.6667, 0.5, 0.5305], ["C", 0.8333, 0.8333, 0.5305], ["C", 0.6667, 1.0, 0.5305], ["C", 0.8333, 0.3333, 0.5305], ["C", 0.0, 0.6667, 0.5305], ["C", 0.0, 0.1667, 0.5305], ["Si", 0.1667, 0.5, 0.4891], ["Si", 0.3333, 0.8333, 0.4891], ["Si", 0.1667, 1.0, 0.4891], ["Si", 0.3333, 0.3333, 0.4891], ["Si", 0.5, 0.6667, 0.4891], ["Si", 0.5, 0.1667, 0.4891], ["Si", 0.6667, 0.5, 0.4891], ["Si", 0.8333, 0.8333, 0.4891], ["Si", 0.6667, 1.0, 0.4891], ["Si", 0.8333, 0.3333, 0.4891], ["Si", 0.0, 0.6667, 0.4891], ["Si", 0.0, 0.1667, 0.4891], ["C", 0.1667, 0.6667, 0.4753], ["C", 0.3333, 0.0, 0.4753], ["C", 0.1667, 0.1667, 0.4753], ["C", 0.3333, 0.5, 0.4753], ["C", 0.5, 0.8333, 0.4753], ["C", 0.5, 0.3333, 0.4753], ["C", 0.6667, 0.6667, 0.4753], ["C", 0.8333, 0.0, 0.4753], ["C", 0.6667, 0.1667, 0.4753], ["C", 0.8333, 0.5, 0.4753], ["C", 0.0, 0.8333, 0.4753], ["C", 0.0, 0.3333, 0.4753], ["Si", 0.1667, 0.6667, 0.434], ["Si", 0.3333, 0.0, 0.434], ["Si", 0.1667, 0.1667, 0.434], ["Si", 0.3333, 0.5, 0.434], ["Si", 0.5, 0.8333, 0.434], ["Si", 0.5, 0.3333, 0.434], ["Si", 0.6667, 0.6667, 0.434], ["Si", 0.8333, 0.0, 0.434], ["Si", 0.6667, 0.1667, 0.434], ["Si", 0.8333, 0.5, 0.434], ["Si", 0.0, 0.8333, 0.434], ["Si", 0.0, 0.3333, 0.434], ["C", 1.0, 0.5, 0.4204], ["C", 0.1667, 0.8333, 0.4204], ["C", 0.0, 0.0, 0.4204], ["C", 0.1667, 0.3333, 0.4204], ["C", 0.3333, 0.6667, 0.4204], ["C", 0.3333, 0.1667, 0.4204], ["C", 0.5, 0.5, 0.4204], ["C", 0.6667, 0.8333, 0.4204], ["C", 0.5, 1.0, 0.4204], ["C", 0.6667, 0.3333, 0.4204], ["C", 0.8333, 0.6667, 0.4204], ["C", 0.8333, 0.1667, 0.4204], ["Si", 1.0, 0.5, 0.379], ["Si", 0.1667, 0.8333, 0.379], ["Si", 0.0, 0.0, 0.379], ["Si", 0.1667, 0.3333, 0.379], ["Si", 0.3333, 0.6667, 0.379], ["Si", 0.3333, 0.1667, 0.379], ["Si", 0.5, 0.5, 0.379], ["Si", 0.6667, 0.8333, 0.379], ["Si", 0.5, 1.0, 0.379], ["Si", 0.6667, 0.3333, 0.379], ["Si", 0.8333, 0.6667, 0.379], ["Si", 0.8333, 0.1667, 0.379], ["C", 0.1667, 0.6667, 0.3652], ["C", 0.3333, 0.0, 0.3652], ["C", 0.1667, 0.1667, 0.3652], ["C", 0.3333, 0.5, 0.3652], ["C", 0.5, 0.8333, 0.3652], ["C", 0.5, 0.3333, 0.3652], ["C", 0.6667, 0.6667, 0.3652], ["C", 0.8333, 0.0, 0.3652], ["C", 0.6667, 0.1667, 0.3652], ["C", 0.8333, 0.5, 0.3652], ["C", 0.0, 0.8333, 0.3652], ["C", 0.0, 0.3333, 0.3652], ["H", 0.1667, 0.6667, 0.3418], ["H", 0.3333, 0.0, 0.3418], ["H", 0.1667, 0.1667, 0.3418], ["H", 0.3333, 0.5, 0.3418], ["H", 0.5, 0.8333, 0.3418], ["H", 0.5, 0.3333, 0.3418], ["H", 0.6667, 0.6667, 0.3418], ["H", 0.8333, 0.0, 0.3418], ["H", 0.6667, 0.1667, 0.3418], ["H", 0.8333, 0.5, 0.3418], ["H", 0.0, 0.8333, 0.3418], ["H", 0.0, 0.3333, 0.3418], ["Si", 0.002, 0.4987, 0.9993], ["Si", 0.1687, 0.8331, 0.0019], ["Si", 0.0001, 0.9978, 0.0003], ["Si", 0.1649, 0.3303, 0.0006], ["Si", 0.3321, 0.6688, 0.9985], ["Si", 0.3264, 0.1601, 0.0025], ["Si", 0.4955, 0.4922, 0.9989], ["Si", 0.6665, 0.831, 0.9993], ["Si", 0.5042, 0.9986, 0.0006], ["Si", 0.6598, 0.329, 0.9989], ["Si", 0.8366, 0.666, 0.9983], ["Si", 0.8386, 0.1666, 0.0003], ["C", 0.1671, 0.6661, 0.014], ["C", 0.3369, 0.9984, 0.0145], ["C", 0.1629, 0.1636, 0.0151], ["C", 0.333, 0.5006, 0.0121], ["C", 0.5011, 0.8311, 0.0136], ["C", 0.496, 0.3291, 0.0143], ["C", 0.666, 0.6627, 0.0115], ["C", 0.8331, 0.997, 0.0135], ["C", 0.6696, 0.1669, 0.0128], ["C", 0.8307, 0.497, 0.0122], ["C", 0.0003, 0.8319, 0.0137], ["C", 0.0006, 0.3324, 0.0141], ["Si", 0.1669, 0.6664, 0.055], ["Si", 0.3344, 0.9995, 0.0555], ["Si", 0.1654, 0.166, 0.0556], ["Si", 0.3333, 0.5005, 0.0543], ["Si", 0.5, 0.8326, 0.0548], ["Si", 0.4995, 0.333, 0.0552], ["Si", 0.6663, 0.6656, 0.0541], ["Si", 0.8334, 0.9994, 0.0549], ["Si", 0.6675, 0.1671, 0.0547], ["Si", 0.8325, 0.4994, 0.0541], ["Si", 0.9996, 0.8328, 0.055], ["Si", 0.9998, 0.333, 0.055], ["C", 0.1667, 0.5, 0.0687], ["C", 0.3333, 0.8333, 0.0687], ["C", 0.1667, 1.0, 0.0687], ["C", 0.3333, 0.3333, 0.0687], ["C", 0.5, 0.6667, 0.0687], ["C", 0.5, 0.1667, 0.0687], ["C", 0.6667, 0.5, 0.0687], ["C", 0.8333, 0.8333, 0.0687], ["C", 0.6667, 1.0, 0.0687], ["C", 0.8333, 0.3333, 0.0687], ["C", 0.0, 0.6667, 0.0687], ["C", 0.0, 0.1667, 0.0687], ["Si", 0.1667, 0.5, 0.1101], ["Si", 0.3333, 0.8333, 0.1101], ["Si", 0.1667, 1.0, 0.1101], ["Si", 0.3333, 0.3333, 0.1101], ["Si", 0.5, 0.6667, 0.1101], ["Si", 0.5, 0.1667, 0.1101], ["Si", 0.6667, 0.5, 0.1101], ["Si", 0.8333, 0.8333, 0.1101], ["Si", 0.6667, 1.0, 0.1101], ["Si", 0.8333, 0.3333, 0.1101], ["Si", 0.0, 0.6667, 0.1101], ["Si", 0.0, 0.1667, 0.1101], ["C", 0.1667, 0.6667, 0.1239], ["C", 0.3333, 0.0, 0.1239], ["C", 0.1667, 0.1667, 0.1239], ["C", 0.3333, 0.5, 0.1239], ["C", 0.5, 0.8333, 0.1239], ["C", 0.5, 0.3333, 0.1239], ["C", 0.6667, 0.6667, 0.1239], ["C", 0.8333, 0.0, 0.1239], ["C", 0.6667, 0.1667, 0.1239], ["C", 0.8333, 0.5, 0.1239], ["C", 0.0, 0.8333, 0.1239], ["C", 0.0, 0.3333, 0.1239], ["Si", 0.1667, 0.6667, 0.1652], ["Si", 0.3333, 0.0, 0.1652], ["Si", 0.1667, 0.1667, 0.1652], ["Si", 0.3333, 0.5, 0.1652], ["Si", 0.5, 0.8333, 0.1652], ["Si", 0.5, 0.3333, 0.1652], ["Si", 0.6667, 0.6667, 0.1652], ["Si", 0.8333, 0.0, 0.1652], ["Si", 0.6667, 0.1667, 0.1652], ["Si", 0.8333, 0.5, 0.1652], ["Si", 0.0, 0.8333, 0.1652], ["Si", 0.0, 0.3333, 0.1652], ["C", 1.0, 0.5, 0.1788], ["C", 0.1667, 0.8333, 0.1788], ["C", 0.0, 0.0, 0.1788], ["C", 0.1667, 0.3333, 0.1788], ["C", 0.3333, 0.6667, 0.1788], ["C", 0.3333, 0.1667, 0.1788], ["C", 0.5, 0.5, 0.1788], ["C", 0.6667, 0.8333, 0.1788], ["C", 0.5, 1.0, 0.1788], ["C", 0.6667, 0.3333, 0.1788], ["C", 0.8333, 0.6667, 0.1788], ["C", 0.8333, 0.1667, 0.1788], ["Si", 1.0, 0.5, 0.2202], ["Si", 0.1667, 0.8333, 0.2202], ["Si", 0.0, 0.0, 0.2202], ["Si", 0.1667, 0.3333, 0.2202], ["Si", 0.3333, 0.6667, 0.2202], ["Si", 0.3333, 0.1667, 0.2202], ["Si", 0.5, 0.5, 0.2202], ["Si", 0.6667, 0.8333, 0.2202], ["Si", 0.5, 1.0, 0.2202], ["Si", 0.6667, 0.3333, 0.2202], ["Si", 0.8333, 0.6667, 0.2202], ["Si", 0.8333, 0.1667, 0.2202], ["C", 0.1667, 0.6667, 0.234], ["C", 0.3333, 0.0, 0.234], ["C", 0.1667, 0.1667, 0.234], ["C", 0.3333, 0.5, 0.234], ["C", 0.5, 0.8333, 0.234], ["C", 0.5, 0.3333, 0.234], ["C", 0.6667, 0.6667, 0.234], ["C", 0.8333, 0.0, 0.234], ["C", 0.6667, 0.1667, 0.234], ["C", 0.8333, 0.5, 0.234], ["C", 0.0, 0.8333, 0.234], ["C", 0.0, 0.3333, 0.234], ["H", 0.1667, 0.6667, 0.2574], ["H", 0.3333, 0.0, 0.2574], ["H", 0.1667, 0.1667, 0.2574], ["H", 0.3333, 0.5, 0.2574], ["H", 0.5, 0.8333, 0.2574], ["H", 0.5, 0.3333, 0.2574], ["H", 0.6667, 0.6667, 0.2574], ["H", 0.8333, 0.0, 0.2574], ["H", 0.6667, 0.1667, 0.2574], ["H", 0.8333, 0.5, 0.2574], ["H", 0.0, 0.8333, 0.2574], ["H", 0.0, 0.3333, 0.2574], ["O", 0.6295, 0.2058, 0.7513], ["O", 0.3356, 0.6948, 0.9629], ["O", 0.0659, 0.5193, 0.6908], ["Hf", 0.683, 0.503, 0.6628], ["O", 0.3671, 0.5795, 0.8759], ["O", 0.8267, 0.6553, 0.6361], ["O", 0.1321, 0.7845, 0.692], ["O", 0.1787, 0.8477, 0.9657], ["O", 0.3367, 0.4282, 0.6803], ["O", 0.493, 0.2449, 0.8016], ["Hf", 0.8559, 0.1893, 0.8743], ["Hf", 0.5851, 0.129, 0.673], ["O", 0.1436, 0.0701, 0.6899], ["O", 0.025, 0.2253, 0.687], ["Hf", 0.947, 0.4327, 0.7909], ["O", 0.3944, 0.6085, 0.7867], ["Ba", 0.5797, 0.5395, 0.8065], ["Hf", 0.1811, 0.6843, 0.66], ["O", 0.334, 0.1929, 0.6351], ["O", 0.9007, 0.4583, 0.7492], ["O", 0.9189, 0.0669, 0.8504], ["O", 0.5484, 0.7281, 0.7316], ["Hf", 0.9611, 0.9065, 0.7692], ["O", 0.846, 0.1553, 0.9638], ["Hf", 0.9567, 0.3336, 0.6652], ["Hf", 0.0158, 0.1811, 0.812], ["O", 0.5741, 0.3537, 0.9043], ["O", 0.8726, 0.7317, 0.9025], ["O", 0.8768, 0.0243, 0.7843], ["Hf", 0.3324, 0.8457, 0.937], ["O", 0.0118, 0.5005, 0.9648], ["O", 0.8301, 0.0065, 0.907], ["Hf", 0.4308, 0.0951, 0.7707], ["O", 0.0452, 0.3513, 0.8487], ["O", 0.4854, 0.4669, 0.9628], ["Hf", 0.2173, 0.9796, 0.7134], ["O", 0.7857, 0.2835, 0.6917], ["O", 0.0814, 0.9131, 0.8517], ["O", 0.8734, 0.8997, 0.7298], ["Hf", 0.4411, 0.2811, 0.9396], ["O", 0.1745, 0.8262, 0.634], ["Ba", 0.1081, 0.6767, 0.8575], ["O", 0.7863, 0.4496, 0.812], ["Hf", 0.5524, 0.1671, 0.89], ["O", 0.0637, 0.3325, 0.7801], ["Hf", 0.6893, 0.3766, 0.7263], ["O", 0.818, 0.2208, 0.8096], ["Hf", 0.255, 0.0725, 0.8307], ["O", 0.0827, 0.8304, 0.7453], ["O", 0.322, 0.6512, 0.6328], ["Hf", 0.0517, 0.6387, 0.7253], ["O", 0.7248, 0.1786, 0.9121], ["O", 0.0033, 0.9936, 0.9636], ["Ba", 0.8449, 0.9338, 0.6711], ["O", 0.8239, 0.1748, 0.6365], ["O", 0.6693, 0.8396, 0.9629], ["Hf", 0.2188, 0.3725, 0.8748], ["O", 0.6264, 0.7977, 0.6356], ["O", 0.7928, 0.7148, 0.7734], ["O", 0.2415, 0.6791, 0.7418], ["O", 0.8551, 0.6819, 0.962], ["O", 0.689, 0.7806, 0.863], ["Hf", 0.072, 0.1752, 0.9335], ["Ba", 0.2986, 0.4425, 0.7395], ["Hf", 0.0217, 0.8346, 0.9357], ["O", 0.2382, 0.2557, 0.8424], ["O", 0.6716, 0.3387, 0.6361], ["O", 0.411, 0.0091, 0.7009], ["O", 0.631, 0.3175, 0.9632], ["O", 0.1232, 0.0735, 0.7978], ["O", 0.1565, 0.3117, 0.9653], ["O", 0.5887, 0.4739, 0.7446], ["Hf", 0.6627, 0.2494, 0.8266], ["O", 0.4606, 0.9181, 0.762], ["Ba", 0.5967, 0.6419, 0.9207], ["O", 0.2986, 0.951, 0.8022], ["Ba", 0.8544, 0.4586, 0.9263], ["O", 0.3632, 0.7185, 0.6849], ["O", 0.5145, 0.9932, 0.9641], ["Hf", 0.5244, 0.8166, 0.8654], ["O", 0.0344, 0.0425, 0.6347], ["O", 0.7619, 0.3192, 0.8652], ["O", 0.0152, 0.5116, 0.6349], ["O", 0.2768, 0.2942, 0.9127], ["Ba", 0.8374, 0.1397, 0.7384], ["Hf", 0.6905, 0.0094, 0.9382], ["O", 0.5672, 0.3133, 0.6893], ["O", 0.3867, 0.7844, 0.8337], ["Hf", 0.326, 0.7431, 0.7905], ["Hf", 0.4615, 0.6252, 0.662], ["O", 0.6368, 0.6479, 0.6848], ["O", 0.5059, 0.0168, 0.6364], ["O", 0.3029, 0.1442, 0.9672], ["O", 0.8179, 0.5802, 0.7057], ["O", 0.0715, 0.0067, 0.9092], ["O", 0.1416, 0.339, 0.6338], ["O", 0.4511, 0.1427, 0.8523], ["O", 0.3049, 0.1289, 0.7454], ["O", 0.6349, 0.0394, 0.8609], ["Hf", 0.9125, 0.9049, 0.8767], ["Hf", 0.46, 0.8461, 0.7199], ["O", 0.402, 0.0665, 0.92], ["O", 0.1497, 0.7648, 0.913], ["O", 0.5199, 0.5014, 0.6347], ["O", 0.6363, 0.9921, 0.6964], ["Hf", 0.7069, 0.6836, 0.7301], ["Hf", 0.2047, 0.2298, 0.6614], ["O", 0.5, 0.8569, 0.9094], ["O", 0.1124, 0.6205, 0.8017], ["O", 0.0325, 0.2918, 0.9028]]}, "definitions": "The barrier for holes is the channel's valence edge less the insulator's, and that for electrons is the insulator's conduction edge less the channel's. By our own rule, the glass's valence edge passes over one filled level for every 20 anions, which in oxides usually puts it 0.2 to 0.7 eV under the highest, and with nitrogen can put it further. Its conduction edge passes over up to as many empty levels that are spread over fewer than ten atoms.", "run_times": ["r²SCAN and HSE06 on the channel's crystal (8 atoms): 8 s on 16 vCPUs (Intel Xeon).", "melt, quench and vibrations of the glass with PET-MAD, 6 runs (98 atoms): 853 to 956 s each on 4 vCPUs (Intel Xeon).", "r²SCAN relaxation of the glass in the DFT code, 6 runs (98 atoms): 169 to 1,075 s each on 16 vCPUs (AMD EPYC, Intel Xeon).", "levels of the glass in the DFT code, once with HSE06 and twice with dielectric-dependent PBE0, 6 runs (98 atoms): 490 to 875 s each on 16 vCPUs (AMD EPYC, Intel Xeon).", "melt and quench of the insulator on the channel with PET-MAD, 10 runs (278 atoms): 714 to 2,203 s each on 16 vCPUs (AMD EPYC, Intel Xeon).", "r²SCAN relaxation of the stack in the DFT code, 10 runs (374 atoms): 234 to 487 s each on 16 vCPUs (AMD EPYC, Intel Xeon)."]}